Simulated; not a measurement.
{"formula": "AlVO4", "space_group": "I-4", "property": "point defect", "of": {"defect": "V on Al's site"}, "method": {"name": "r²SCAN supercell at one k-point, searched from several starting structures in PBEsol, relaxed in VASP, given its energies by single points in our DFT code, corrected for its size, and set against HSE06's band edges", "program": "VASP 6.6.1 for the supercells' structures, with our DFT code for their energies, our DFT code for the band edges and the permittivity, and pydefect 0.10.1 for the correction", "known_error": "This sort of defect wasn't checked systematically, but donors' levels deeper than 0.1 eV were 0.4 eV from measured ones on average, and anion vacancies' 0.6 eV; formation energies were 0.5 eV off for Schottky and Frenkel pairs, nearly all in halides, and a like calculation of neutral oxygen vacancies was 0.8 eV off. All those tests but the oxygen vacancies' had VASP's energies for the supercells, and not our DFT code's. The cells weren't relaxed again in our DFT code, which would usually change the energies only slightly. A capture's relaxation and emission peak are more sensitive to that."}, "notes": ["Charges from +2 to −2 were calculated, in a supercell of 48 atoms whose images lie 11.1 Å apart. There, at one mean-value k-point, away from Γ, VASP relaxed 21 defect structures with PBEsol, and then, with r²SCAN, the best at each charge that the defect held. A relaxation stops, often at its first step in the second functional, once it is predicted to gain under 4 meV more in the first or 8 meV in the second, and that gain is counted. One that runs out of steps may have up to 50 meV left. The size correction (after Kumagai and Oba) uses a static permittivity of 4.4 to 4.5 by axis.", "The remaining notes are on the crystal's structure and ground state.", "In our tests on thirteen oxides of pentavalent V, the gap in r²SCAN was from 13% narrower than the measured one to 30% wider, and more often wider."], "caution": "Some of these results are doubtful; see the notes after them.", "structure": {"cell": {"a": 5.547, "c": 7.937}, "sites": [["Al", "2a", 0, 0, 0], ["V", "2c", 0, 0.5, 0.25], ["O", "8g", 0.0438, 0.2536, 0.1267]], "relaxed_in": "r²SCAN", "starting_structure": "a calculated one from the Open Quantum Materials Database"}, "values": {"host_band_gap_eV": 5.02, "stable_charges": [2, 1, 0], "further_charges_may_be_stable": true, "transition_levels": [{"charges": "+2/+1", "above_valence_band_eV": 1.77, "below_conduction_band_eV": 3.25}, {"charges": "+1/0", "above_valence_band_eV": 2.89, "below_conduction_band_eV": 2.13}], "formation_energy_with_fermi_level_at_valence_band_top_eV": {"+2": -3.77, "+1": -2.0, "0": 0.89}, "formation_energy_with_fermi_level_in_mid_gap_eV": 0.51, "growth_for_these_energies": {"favours_the_defect": "most", "chemical_potentials_from_elements_at_0_K_eV": {"V": -5.16, "Al": -6.17}, "in_equilibrium_with": ["the phases into which the crystal would decompose, in its place", "solid Al₂O₃ from the Materials Project", "solid V₂O₅ from our own calculations", "solid V₆O₁₃ from the Materials Project"]}, "opposite_growth": {"chemical_potentials_from_elements_at_0_K_eV": {"V": -5.92, "Al": -6.62}, "in_equilibrium_with": ["the phases into which the crystal would decompose, in its place", "O₂ gas at 1000 K and 1 bar", "solid Al₂O₃ from the Materials Project", "solid V₂O₅ from our own calculations"], "adds_to_formation_energy_eV": 0.3}, "unpaired_electrons": {"+2": 0, "+1": 1, "0": 2}, "capture_of_a_carrier": {"charge_before": 0, "captures": "hole", "zero_phonon_line_eV": 2.89, "relaxation_energy_eV": 0.73, "mean_phonon_energy_meV": 118, "huang_rhys_factor": 6.2, "classical_barrier_to_nonradiative_capture_eV": 1.6, "emission_peak_if_radiative_eV": 2.16, "emission_width_at_300_K_eV": 0.7}}, "ground_state": {"method": "r²SCAN", "program": "our DFT code", "energy_above_hull_meV_per_atom": 40, "magnetic_order": "none"}, "notes_on_the_results": {"notes": ["Aligned by the mean electrostatic potential, HSE06's valence-band top lies 0.74 eV below r²SCAN's, and its conduction-band bottom 0.50 eV above r²SCAN's, whose gap is 3.78 eV with the supercell's settings. Unless it is said below, a deep level stays put while those edges move, so its depth changes by that edge's shift.", "The formation energies and levels are from single points in our DFT code with r²SCAN, at the same k-point, on the structures that VASP relaxed: the perfect cell's and the defect's at charges of +2, +1, 0, −1 and −2. The elements' energies are our DFT code's too, as the chemical potentials are. The structures, the spins, the orbitals that decide which states count and the relaxation that follows a capture are VASP's. So are r²SCAN's own gap and band edges above, and the energy by which the perfect crystal traps a carrier, which therefore compares only roughly with the energies here.", "At a charge of +2, it has 4 O at 1.71 Å, where Al had 4 O at 1.75 Å. At a charge of +1, with one unpaired electron and 66% of the atoms' spin on one V, it has 4 O at 1.76 Å, where Al had 4 O at 1.75 Å. At a charge of 0, with two unpaired electrons and 68% of the atoms' spin on one V, it has 4 O at 1.82 Å, where Al had 4 O at 1.75 Å. At a charge of −1, with three unpaired electrons and 46% of the atoms' spin on one V, it has 4 O at 1.82 Å, where Al had 4 O at 1.75 Å.", "These energies put the crystal 6 meV per atom above its competing phases of other formulas, which is within the functional's error, so it is taken as level with them, which narrows the chemical potentials' range or fixes them.", "At a charge of 0 the defect can capture a hole from the valence-band top, which frees 2.89 eV. The atoms then move, by 1.3 amu^½ Å in mass-weighted distance, and give 0.73 eV to phonons, so the emission peaks at 2.16 eV. Of that relaxation, 0.35 eV is the correction for the cell's size, mostly for the ions' polarisation beyond it. The motion and its forces are only those within the cell. By the forces that set off that motion, the phonons' mean energy is 118 meV, and so the Huang–Rhys factor is 6.2. That makes the band 0.69 eV wide at half its height in the cold, and 0.70 eV at 300 K. The two states' parabolas cross 1.6 eV up, which is the classical barrier to capture without light. Any error in HSE06's gap passes into these energies. Stiff modes rule the phonons' mean energy, so the Huang–Rhys factor is a lower bound. This isn't the light of a transition within V's own d or f shells, which wasn't calculated. The hole is taken from its band's edge, though by this method it first traps itself in this crystal, by 0.49 eV, which would lower the zero-phonon line by as much. In our tests in GaN, this method's emission peaks were 0.15 to 0.9 eV too low.", "Where V has a partly filled d or f shell, its levels are less sure, since r²SCAN misplaces such a shell. At a charge of −2 a state with two unpaired electrons lay lowest in PBEsol, but had some of its charge in a band. So the one that was kept, with four unpaired electrons, may be an excited state, and that charge more stable than it seems.", "At a charge of −1, but for the move of the conduction-band bottom to HSE06's, electrons are bound hardly more deeply than in the perfect crystal, if at all, and may lie on the host. So that charge isn't counted. Whether a charge more negative than 0 is stable isn't known, since that turns on an energy that this method can't give.", "These numbers aren't settled, and are only for information. With the Fermi level at the valence-band top, the formation energy came out at 5.59 eV at a charge of −1 and 10.96 eV at −2. Counted from the valence-band top, the runs put the level (0/−1) at 4.70 eV.", "O₂ is taken as no richer than at 1000 K and 1 bar, and all else is at 0 K. With the Fermi level less than 2.00 eV above the valence-band top its energy is below zero, so it would form until it had pushed the Fermi level back.", "The size correction reaches 1.6 eV, so the energy at a charge of +2 is less sure. Only the nearest neighbours are listed, so longer bonds may be left out. In such a compound of V, HSE06's gap may be too wide as well as too narrow, and the levels' depths err with it. The edges' error also passes into the formation energies of charged states, and of those with a shallow or localised carrier.", "The remaining notes are on the crystal's structure and ground state.", "The crystal's relaxation moved far from the starting structure.", "The crystal lies 40 meV per atom above another structure of this formula, one from the Materials Project in space group P-1."]}, "run_times": {"this_property": ["Our DFT code, r²SCAN single point (6 atoms, 4×4×4 k-mesh): 5 s on 4 vCPUs (AMD EPYC).", "Our DFT code, HSE06 single point with band energies (6 atoms, 4×4×4 k-mesh, bands at 1 k-point): 13 s on 16 vCPUs (AMD EPYC).", "Our DFT code, r²SCAN single point with band energies (6 atoms, 6×6×6 k-mesh, bands at 4 k-points): 6 s on 4 vCPUs (AMD EPYC).", "Our DFT code, r²SCAN DFPT Γ-point phonons, permittivity and Born charges with their ground state (6 atoms, 4×4×4 k-mesh, further k-points of its own for the field's response): 20 s on 4 vCPUs (AMD EPYC).", "pydefect, finite-size charge corrections, 23 runs: 2 to 3 s each on 4 vCPUs (AMD EPYC), summing to 50 s.", "Our DFT code, r²SCAN single point, 6 runs (48 atoms, 1 k-point): from 12 s to 45 s (spin-polarised, charged cell) on 4 vCPUs (Intel Xeon), summing to 3.2 min.", "Its runs, timed or not, include those on the perfect crystal, and any on an element, but not those behind its hull of competing phases."]}}